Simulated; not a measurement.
{"formula": "LaAl2CmO6", "space_group": "Imm2", "property": "electric field gradients and quadrupole couplings", "method": {"name": "r²SCAN", "program": "dft", "known_error": "In our tests on 74 crystals, none a known magnet or with a U, 83 quadrupole couplings lay typically 10% from the measured ones, but small ones can be far off, and in four salts with nearly degenerate d orbitals Fe's Mössbauer splittings were mostly 1.6 to 3 times too large."}, "notes": ["The gradients are for atoms at rest. Vzz is the tensor's principal value of largest size. A coupling is the size of eQVzz/h, for the isotope's tabulated quadrupole moment Q (Stone, IAEA, INDC(NDS)-0833, 2021). A site's number counts its element's sites in the structure's order.", "Spin–orbit coupling is left out, which can move the gradients at and beside Cm. In our tests it moved some heavy elements' by next to nothing, and Bi's in Bi₂Se₃ by over half.", "The gradients are those of the magnetic state, whose order, uneven filling of the orbitals or slight distortion can give a site a gradient or an asymmetry that the structure's symmetry forbids. Where it makes a site's atoms differ, the largest is given. An NQR line leaves out the hyperfine field of that order, which would split it.", "The remaining notes are on the crystal's structure and ground state.", "Nearly all the compounds of Cm from which the hull is built are copies of like elements' compounds, so a missing competing phase is likelier than usual.", "The gap in r²SCAN is typically 20 to 30% too narrow, by our tests.", "With spin–orbit coupling a gap in r²SCAN is usually too narrow, so it needn't be nearer the real one than the gap without.", "r²SCAN can choose the wrong magnetic order, or give one to a crystal that really has none."], "caution": "Some of these results are doubtful; see the notes after them.", "structure": {"cell": {"a": 5.328, "b": 7.532, "c": 5.359}, "sites": [["La", "2a", 0, 0, 0], ["Al", "4d", 0, 0.2499, 0.4991], ["Cm", "2b", 0, 0.5, 0.9923], ["O", "2a", 0, 0, 0.549], ["O", "2b", 0, 0.5, 0.4383], ["O", "8e", 0.2459, 0.2793, 0.754]], "relaxed_in": "r²SCAN", "starting_structure": "a guess, made by putting other elements into another crystal's structure, with its cell estimated from like compounds, by learned potentials and a fit to DFT's volumes"}, "values": {"sites": {"La": {"Vzz_1e21_V_per_m2": -6.28, "asymmetry": 0.71, "isotope": "139La", "quadrupole_coupling_size_MHz": 31.3, "highest_NQR_line_MHz": 6.35}, "Al": {"Vzz_1e21_V_per_m2": -0.102, "asymmetry": 0.45, "Vzz_axis": "at 46° to its shortest bond (to O)", "isotope": "27Al", "quadrupole_coupling_size_MHz": 0.363, "highest_NQR_line_MHz": 0.105}, "Cm": {"Vzz_1e21_V_per_m2": null}, "O1": {"Vzz_1e21_V_per_m2": -2.44, "asymmetry": 0.85, "isotope": "17O", "quadrupole_coupling_size_MHz": 1.51, "highest_NQR_line_MHz": 0.409}, "O2": {"Vzz_1e21_V_per_m2": 2.28, "asymmetry": 0.02, "isotope": "17O", "quadrupole_coupling_size_MHz": 1.41, "highest_NQR_line_MHz": 0.423}, "O3": {"Vzz_1e21_V_per_m2": 2.12, "asymmetry": 0.55, "isotope": "17O", "quadrupole_coupling_size_MHz": 1.32, "highest_NQR_line_MHz": 0.375}}}, "ground_state": {"method": "r²SCAN", "program": "dft", "energy_above_hull_meV_per_atom": 5, "magnetic_order": "ferromagnetic", "kind_of_order_is_decided_in_this_method": false}, "notes_on_the_results": {"notes": ["In 10²¹ V/m², Vzz comes out as −15.2 (asymmetry 0.62) at Cm. That isn't given as a value, since the f shell may be partly filled, and this calculation can't be relied on for which of its orbitals are filled.", "By Löwdin's projections, Al's p orbital along the axis of Vzz holds 0.45 electrons, and the two across it 0.46 each on average. These counts move charge from anions to cations, so they compare only between sites with like neighbours, and to about 0.03 electron. In our tests an imbalance of under 0.2 electron followed the gradient poorly.", "Where the asymmetry is near 1, Vzz's sign and axis say little.", "The remaining notes are on the crystal's structure and ground state.", "The magnetic order is undecided, since the lowest states are too close to rank with confidence.", "The gap depends on the order: in r²SCAN and on the same k-points, another state, with opposed spins and no net moment, has a gap that is 0.46 eV wider."]}, "run_times": {"this_property": ["r²SCAN single point with electric field gradients (10 atoms, 384 k-points, spin-polarised): 85 s on 4 vCPUs (Intel Xeon).", "r²SCAN single point (10 atoms, 384 k-points, spin-polarised): 60 s on 4 vCPUs (AMD EPYC).", "Together these used 9.7 vCPU-minutes."]}}